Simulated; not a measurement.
{"property": "capture of carriers at a defect's level", "host": "wurtzite GaN", "formula": "GaN", "space_group": "P6_3mc", "defect": "P on a site of N next to a vacancy of N", "symbol": "P_N–v_N", "level": "(+1/0)", "series": ["Capture at the levels of P_N–v_N in wurtzite GaN", "Capture at the (+1/0) level of P_N in wurtzite GaN, alone and with a neighbouring defect", "Capture at the (+1/0) level of v_N in wurtzite GaN, alone and with a neighbouring defect"], "method": "Every value is calculated by DFT, and not measured, in our plane-wave PAW DFT code. Each is under its method's name: the screened hybrid HSE06; DD-r²SCAN, which is r²SCAN with a share of 1/ε∞ = 0.184 of unscreened exact exchange; the middle-range hybrid HISS; or plain r²SCAN, whose gap is too narrow. The cell has 156 sites, on r²SCAN's lattice, with one mean-value k-point and smooth cutoffs centred on 480 eV (HSE06 and HISS) and 510 eV (DD-r²SCAN and r²SCAN). Each charge's start came from a search of many sites, shapes and spins in r²SCAN and HSE06, on an earlier build. HSE06 relaxed those starts. To find two states that a downhill path joins, one charge's structure is then given the other charge and relaxed. Each method relaxed both states at those spins, and followed each along the line through the minima, with closed shells kept unpolarised. Lower electronic states were searched for at both minima's structures, and not at the other points. The points take a looser SCF tolerance than the default, which moved a test's energy by under 0.2 meV. Where the carrier leaves its orbital on the defect, the difference of the two curves is extended as a straight line. Levels have Kumagai and Oba's correction (Phys. Rev. B 89, 195205), and count from that method's own band edges. The ions beyond the cell are added, as a second vibration that a point charge displaces, to the relaxation energies, Huang–Rhys factors, light, barriers and cross-sections. Cross-sections follow Alkauskas, Yan and Van de Walle (Phys. Rev. B 90, 075202), on each method's anharmonic curves. All take HSE06's electron–phonon coupling with the bands within 26 meV of the edge, uncorrected for the cell's charge, and a point charge's Sommerfeld factor at HSE06's harmonic mean mass. That analysis is by our own code. There is no spin–orbit coupling, dispersion term, vibrational entropy or narrowing of the gap by vibrations.", "lab_check": {"result": "This kind missed most of the marks that were set before it was compared with measurements. Only its levels passed. The figures are HSE06's, mostly for Si, Ge and GaN, and no gate oxide or silicon nitride was checked.", "levels": "Passed in HSE06 and DD-r²SCAN, and missed in the other two. 55 of 57 were found, and missed by 0.13 eV on average (10% of the gap), and by up to 0.67. DD-r²SCAN's missed by 0.13, HISS's by 0.18 and r²SCAN's by 0.28. Differences within a host missed by 0.14 eV, which is 90% of their mean size, though those over 0.2 eV had the right sign in 93% of pairs. The only three in oxides (Ga₂O₃ and ZnO) were all about 0.4 eV too shallow (34 to 71% of their depth). HSE06's gaps of GaN and AlN are 8% too narrow, and the other hybrids' 5 to 16% too wide. Oxides' gaps may be further off.", "relaxation_energies": "Missed. 20 were too large by 0.17 eV on average (53% of the measured mean), as an offset and not a factor, and the other hybrids' were larger still. In GaN about 0.07 eV of that comes from how the measured ones are defined. Changes within a host were good to 28%, and those over 0.1 eV had the right sign in 96% of pairs. Ten phonon energies were 37% too low, largely as they leave out the ions beyond the cell.", "light": "Missed. All 16 energies were too low, by 0.45 eV on average (17%; DD-r²SCAN's missed by 12% and HISS's by 11%) and by up to 1.3 in ZnO, though changes over 0.2 eV within a host all had the right sign. Ten widths in GaN were within 11% on average, but their order was unreliable.", "cross_sections": "Missed badly. 30 of 44 got a value. The 16 that release under three times their relaxation energy were off by a median factor of 10, and by up to 10⁵. The other 14 were off by a median factor of about 6,000, and by up to 10¹⁰ or more, nearly all too low, as were all 7 at attractive centres.", "barriers": "Missed. The cross-sections' own had a value for only 11, which missed by 0.02 eV on average, or as much as their size. Of the 16 classical barriers on the curves, 8 were under 0.1 eV, and the rest were 0.12 to 2.3 eV. So a high barrier or a small cross-section here doesn't show that the real capture is slow."}, "known_error": "A random sample, of 69 levels of 25 defects, was repeated in HSE06 in a cell about twice as large, at one k-point. In gaps over 2 eV the levels moved by 0.3% of the gap on average, the relaxation energies by 1.5% of their mean and the barriers by 5% of theirs. In narrower gaps those were 1.3%, 7% and 27%, the last mostly in a few cases. Cross-sections typically moved under twofold, but at worst by over 10⁵ (in Ge). By the later, fuller set of those repeats, about one in nine distances between the minima, and one in seven Huang–Rhys factors, moved by 10% or more. Searching 26 crossings in all coordinates changed their barriers by about 20% of their mean, and lowered 5 by over 0.1 eV. In a small cell, VASP's HSE06 repeated 172 sums of the two relaxation energies to 0.3% of their mean in the wider gaps, and to 0.5% in the narrower. In one more it ended in another electronic state, and was 55% higher. A barrier that rests on an extended curve is rough. Searching 61 defects again, with three times the random moves, found a lower state at 7 of their 183 stable charges (4%).", "definitions": "Q is the mass-weighted distance along the straight line from the higher charge's minimum (x = 0) to the lower's (x = 1). A charge's relaxation energy is its energy at the other's structure above its own minimum. Its phonon energy is from the cell's curvature along Q about that minimum, and its Huang–Rhys factor counts the phonons in its relaxation. A barrier on the curves is the least classical energy at which the two states meet, with the carrier at its band's edge. Tunnelling or a crossing off the line can make a real activation energy far lower, and a repulsive centre's field adds to it. Marcus's is (released − λ)²/4λ, for the mean relaxation energy λ, where the two are within twofold. A capture is inverted if it releases more than the final charge's relaxation energy. Light's energies are vertical ones, between the level and that band's edge. They're given where they lie in the gap and both charges keep the carrier on the defect, and don't show that it glows. A width is at half height, for a Gaussian. It takes one vibration along the line for all those in the cell, and so is narrower than they would give wherever soft and stiff ones both take part. A cross-section is for direct capture by many phonons alone, into one final structure, and is the coefficient over √(3kT/m), with the density-of-states mass. It leaves out capture through excited or hydrogen-like states, other vibrations, Auger capture and light, so a real one can be far larger. The carrier is taken to be in its band, though many oxides trap holes by themselves. A host's atom between the sites, with an empty site beside it, has sometimes just swung aside by about 1 Å, with its bonds whole. A small v is a vacancy.", "notes_with_values_in_HSE06_unless_they_name_another_method": ["Some of these results are doubtful; see the notes after them."], "band_gap_eV": {"HSE06": 3.21, "DD-r²SCAN": 3.69, "HISS": 4.06, "r²SCAN": 2.36}, "level_above_valence_band_eV": {"HSE06": 2.69, "DD-r²SCAN": 2.88, "HISS": 3.18, "r²SCAN": 2.05}, "distance_between_the_minima_u½Å": {"HSE06": 3.0, "DD-r²SCAN": 3.06, "HISS": 3.09, "r²SCAN": 2.98}, "longest_move_of_an_atom_Å": {"HSE06": 0.19, "DD-r²SCAN": 0.2, "HISS": 0.2, "r²SCAN": 0.19}, "part_of_each_relaxation_energy_from_ions_beyond_the_cell_eV": 0.14, "states": [{"charge": 1, "net_spin_μB": 0, "structure_in_HSE06": "One P lies on a 4-fold site of N, with 4 Ga at 2.20 to 2.23 Å. A 4-fold site of N is empty, 3.08 Å from the P.", "relaxation_energy_eV": {"HSE06": 0.77, "DD-r²SCAN": 0.8, "HISS": 0.86, "r²SCAN": 0.71}, "phonon_energy_meV": {"HSE06": 24, "DD-r²SCAN": 24, "HISS": 25, "r²SCAN": 23}, "Huang_Rhys_factor": {"HSE06": 28.0, "DD-r²SCAN": 29.0, "HISS": 30.0, "r²SCAN": 26.0}}, {"charge": 0, "net_spin_μB": 1, "structure_in_HSE06": "One P lies on a 4-fold site of N, with 4 Ga at 2.21 to 2.26 Å. A 4-fold site of N is empty, 3.00 Å from the P. Of the host's other atoms, these have drawn together: Ga–Ga from 3.18 to 2.65 Å.", "relaxation_energy_eV": {"HSE06": 0.73, "DD-r²SCAN": 0.77, "HISS": 0.83, "r²SCAN": 0.66}, "phonon_energy_meV": {"HSE06": 25, "DD-r²SCAN": 25, "HISS": 26, "r²SCAN": 24}, "Huang_Rhys_factor": {"HSE06": 25.0, "DD-r²SCAN": 27.0, "HISS": 28.0, "r²SCAN": 23.0}}], "electron_capture": {"reaction": "P_N–v_N(+1) + e⁻ → P_N–v_N(0)", "centre": "attractive", "energy_released_eV": {"HSE06": 0.52, "DD-r²SCAN": 0.81, "HISS": 0.88, "r²SCAN": 0.32}, "barrier_rests_on_an_extended_curve_in": "DD-r²SCAN and HISS", "barrier_on_the_curves_eV": {"HSE06": 0.02, "DD-r²SCAN": 0.0, "HISS": 0.0, "r²SCAN": 0.05}, "Marcus's_barrier_eV": {"HSE06": 0.02, "DD-r²SCAN": 0.0, "HISS": 0.0, "r²SCAN": 0.05}, "absorbed_light_that_frees_the_carrier_eV": {"HSE06": 1.29, "DD-r²SCAN": 1.61, "HISS": 1.75, "r²SCAN": 1.03}, "doubts_on_the_cross_section": "An attractive centre often captures much faster through its hydrogen-like states.", "direct_multiphonon_cross_section_at_300_K_cm²": {"HSE06": 9.6e-15, "DD-r²SCAN": 2.2e-14, "HISS": 2.1e-14, "r²SCAN": 2.3e-15}, "its_range_among_the_hybrids_in_decades": 0.4, "in_HSE06": {"coupling_eV_per_u½Å": 0.016, "coupling_taken_at": "P_N–v_N(0)", "Sommerfeld_factor_at_300_K": 7.4, "coefficient_at_300_K_cm³_per_s": 2.5e-07, "cross_section_cm²": {"150 K": 2e-14, "450 K": 6.2e-15}, "its_activation_energy_near_300_K_eV": -0.03}}, "hole_capture": {"reaction": "P_N–v_N(0) + h⁺ → P_N–v_N(+1)", "centre": "neutral", "energy_released_eV": {"HSE06": 2.69, "DD-r²SCAN": 2.88, "HISS": 3.18, "r²SCAN": 2.05}, "Marcus's_barrier_eV": {"HSE06": 1.26, "DD-r²SCAN": 1.4, "HISS": 1.6, "r²SCAN": 0.68}, "emitted_light_eV": {"HSE06": 1.92, "DD-r²SCAN": 2.08, "HISS": 2.31, "r²SCAN": 1.34}, "its_width_at_0_K_eV": {"HSE06": 0.39, "DD-r²SCAN": 0.4, "HISS": 0.41, "r²SCAN": 0.38}, "absorbed_light_that_frees_the_carrier_eV": {"DD-r²SCAN": 3.65, "HISS": 4.01}, "doubts_on_the_cross_section": "In HSE06 the capture releases over three times its relaxation energy, where one vibration gives far too little, and other routes usually take over.", "direct_multiphonon_cross_section_at_300_K_cm²": {"HSE06": "under 1e-24", "DD-r²SCAN": "under 1e-24", "HISS": "under 1e-24", "r²SCAN": 1.5e-21}, "in_HSE06": {"coupling_eV_per_u½Å": 0.013, "coupling_taken_at": "P_N–v_N(+1)", "Sommerfeld_factor_at_300_K": 1.0}}, "agreement_between_methods": {"the_level_lies": {"in the gap's upper half": "HSE06, DD-r²SCAN, HISS and r²SCAN"}, "the_lower_barrier_on_the_curves_is": {"the electron's": "HSE06, DD-r²SCAN, HISS and r²SCAN"}, "the_electron's_capture_is": {"not inverted": "HSE06 and r²SCAN", "inverted": "DD-r²SCAN and HISS"}, "the_hole's_capture_is": {"inverted": "HSE06, DD-r²SCAN, HISS and r²SCAN"}, "range_of_λ_among_the_hybrids_as_percent_of_its_mean": 12}, "atoms_in_HSE06": {"orbital_that_takes_the_carrier": "By Löwdin's projections at x = 0.5 and one k-point, which can make like atoms differ, it has 16% on Ga4 (mostly p), 16% on Ga3 (mostly p), 13% on Ga1 (mostly p), 10% on Ga2 (mostly p) and 6% on N4 (mostly p), and 6% on the half of the atoms that is furthest from the defect.", "bonds_and_near_distances_that_change_most_Å_from_+1_to_0": ["Ga3–Ga4 3.341 → 2.971", "Ga1–Ga2 2.833 → 2.654", "Ga4–N1 1.909 → 1.986", "Ga3–N2 1.911 → 1.986", "Ga1–Ga4 3.225 → 3.155", "Ga1–Ga3 3.216 → 3.148", "N4–Ga8 1.968 → 1.926", "Ga1–P1 2.227 → 2.264", "N3–Ga4 1.911 → 1.945"], "shortest_distances_between_a_vacancy's_neighbours_Å": ["Ga–Ga 2.83 → 2.65 (3.18 in the perfect crystal)", "Ga–Ga 3.34 → 2.97 (3.18 in the perfect crystal)", "Ga–Ga 3.22 → 3.15 (3.18 in the perfect crystal)", "Ga–Ga 3.23 → 3.15 (3.18 in the perfect crystal)", "Ga–Ga 3.27 → 3.20 (3.18 in the perfect crystal)", "Ga–Ga 3.28 → 3.21 (3.18 in the perfect crystal)"], "columns": "atom | place at x = 0, in Å from the defect's middle | move to x = 1, in Å | moments at x = 0 and 1, in μB | Bader charges likewise", "nearest_atoms": ["P1 | 0.00 0.90 1.25 | 0.00 -0.03 -0.07 | 0.00 0.00 | -1.11 -1.12", "Ga1 | 0.00 0.86 -0.98 | 0.00 -0.01 -0.11 | 0.00 0.13 | 1.03 1.02", "Ga2 | 0.00 -0.88 -3.22 | 0.00 0.09 0.04 | 0.00 0.11 | 1.27 1.22", "Ga3 | -1.67 -1.86 -0.58 | 0.18 -0.02 0.02 | 0.00 0.15 | 1.45 1.27", "Ga4 | 1.67 -1.87 -0.58 | -0.19 -0.01 0.02 | 0.00 0.15 | 1.46 1.27", "Ga5 | 0.00 -1.14 2.09 | 0.00 -0.01 0.01 | 0.00 0.01 | 1.52 1.52", "Ga6 | 1.78 1.96 2.05 | -0.02 -0.02 -0.02 | 0.00 0.00 | 1.52 1.51", "Ga7 | -1.78 1.96 2.05 | 0.02 -0.01 -0.02 | 0.00 0.00 | 1.52 1.51", "N1 | 3.17 -0.89 -1.25 | -0.08 -0.03 0.03 | 0.00 0.00 | -1.67 -1.67", "N2 | -3.17 -0.89 -1.25 | 0.08 -0.03 0.03 | 0.00 0.00 | -1.67 -1.67", "N3 | 1.58 -3.65 -1.25 | 0.01 -0.04 0.00 | 0.00 0.04 | -1.67 -1.68", "N4 | 0.00 0.96 -3.85 | 0.00 0.07 -0.08 | 0.00 0.07 | -1.68 -1.68", "Ga8 | 0.00 0.94 -5.81 | -0.01 0.02 -0.04 | 0.00 0.01 | 1.69 1.69"]}, "curves_in_HSE06": {"columns": "x | Q in u½Å | the cell's energy in eV above its own minimum, of P_N–v_N(+1) | of P_N–v_N(0). Brackets mark a point that the curve leaves out, as one charge's electrons are changing their state there or before it, and a dash one that wasn't obtained.", "points": ["-2.06 | -6.19 | 2.599 | –", "-1.51 | -4.54 | 1.398 | –", "-0.99 | -2.96 | 0.598 | –", "-0.47 | -1.42 | 0.139 | (1.065)", "0.00 | 0.00 | 0.000 | 0.586", "0.25 | 0.75 | 0.039 | 0.344", "0.50 | 1.50 | 0.157 | 0.158", "0.75 | 2.25 | 0.353 | 0.040", "1.00 | 3.00 | 0.629 | 0.000", "1.47 | 4.41 | 1.361 | 0.151", "1.93 | 5.79 | 2.357 | 0.616", "2.38 | 7.14 | 3.615 | 1.421", "2.82 | 8.48 | 5.172 | 2.635"]}, "host_crystal": {"primitive_cell_Å": ["3.1839 0.0000 0.0000", "-1.5920 2.7574 0.0000", "0.0000 0.0000 5.1846"], "supercell_matrix": [[3, -1, 1], [-2, -3, 2], [1, -2, -2]], "nearest_image_Å": 12.6, "means_over_directions_in_r²SCAN": {"optical_permittivity": 5.43, "static_permittivity": 9.95, "mean_longitudinal_optical_phonon_meV": 91}, "masses_of_one_band_and_valley_in_HSE06": {"electron": {"density_of_states": 0.2, "harmonic_mean": 0.2}, "hole": {"density_of_states": 1.4, "harmonic_mean": 0.51}}}, "notes_on_the_results": {"notes_with_values_in_HSE06_unless_they_name_another_method": ["This P_N–v_N(+1) lies 0.03 eV above the lowest that was found at that charge. The level between the two charges' lowest states is at 2.72 eV from the valence band's edge."]}, "run_times": ["HSE06 relaxation and search for lower electronic states in our DFT code, 3 runs (155 atoms): 20 to 31 s each on one H100.", "HSE06 in our DFT code: both charges' relaxations, the points of both curves, and the searches for lower electronic states (155 atoms): 158 s on one H100.", "HSE06 relaxation of the perfect supercell, and band edges in the primitive cell, in our DFT code (156 atoms): 19 s on one H200.", "HSE06 electron–phonon couplings with the band edges in our DFT code (155 atoms): 119 s on one H100.", "DD-r²SCAN in our DFT code: both charges' relaxations, the points of both curves, and the searches for lower electronic states (155 atoms): 177 s on one H100.", "DD-r²SCAN relaxation of the perfect supercell, and band edges in the primitive cell, in our DFT code (156 atoms): 17 s on one H200.", "HISS in our DFT code: both charges' relaxations, the points of both curves, and the searches for lower electronic states (155 atoms): 234 s on one H100.", "HISS relaxation of the perfect supercell, and band edges in the primitive cell, in our DFT code (156 atoms): 28 s on one H200.", "r²SCAN in our DFT code: both charges' relaxations, the points of both curves, and the searches for lower electronic states (155 atoms): 758 s on 32 vCPUs (AMD EPYC 9755).", "r²SCAN relaxation of the perfect supercell, and band edges in the primitive cell, in our DFT code (156 atoms): 12 s on one H200."]}